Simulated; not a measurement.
{"series": "Core levels after adsorption of Sn(NMe2)4 on monoclinic HfO₂(-111)", "what_changes": "how the surface is ended", "about": "These values are gathered from the members' own records, and the series may have further members that aren't given here. A pair of members is compared in the methods that have both. The methods disagree on it if two put it in opposite orders, each by more than any stated margin, and it's otherwise too close to tell if one is within that margin. Signs are counted likewise. A percentage is null where the mean size is within the margin. Agreement between methods doesn't show that they're right.", "quantities": [{"quantity": "Sn 3d5/2 binding energy from the clean face's vacuum level, in eV", "methods_and_checks": ["Plane-wave PAW DFT in VASP 6.6.1, as the difference of total energies with and without a core hole, corrected on a surface for the hole's periodic images. Each functional takes the same structure, which r²SCAN+rVV10 in our DFT code relaxed, mostly from a learned potential's proposal. Each element's binding energies are tied to one measured line, so the functionals' agreement on their size shows little, and it's their changes between members that test them. The runs have a frozen core, and on our test molecules r²SCAN's 2p shifts of Al, Si, P and S were on average 6 to 7% larger than all-electron PySCF's, by up to 0.6 eV, and some metals' were off by as large a share or more. A small shift whose initial- and final-state parts nearly cancel can be off by a larger one. A member with unlike atoms of an element gives the sort that its note names. Unless the quantity names an element, that atom can be of another element from one member to the next, as the one that binds comes first. Outside metals each face has its own zero, its vacuum level, so a change of binding energy between faces includes that of their potentials, and spectra wouldn't show it as it stands. Members can differ in their site and coverage, and their own records have the known errors."], "members": [{"member": "bare monoclinic HfO₂(-111)", "note": "3d5/2 of Sn in Sn(NMe2)4, bonded to 4 N, and to 2 O of the surface; its sort is unchecked against measurements", "r²SCAN": 491.09, "HSE06": 491.2, "PBEsol": 490.89}, {"member": "fluorinated monoclinic HfO₂(-111), with 18.3 F per nm²", "note": "3d5/2 of Sn in Sn(NMe2)4, bonded to 4 N; its sort is unchecked against measurements", "r²SCAN": 494.14, "HSE06": 494.33, "PBEsol": 493.86}, {"member": "hydroxylated monoclinic HfO₂(-111), with 2.3 terminal OH and 2.3 bridging OH per nm²", "note": "3d5/2 of Sn in Sn(NMe2)4, bonded to 4 N, and to O of the surface; its sort is unchecked against measurements", "r²SCAN": 491.24, "HSE06": 491.38, "PBEsol": 491.0}], "agreement": {"margin": 0.1, "all methods": {"on_each_member's_sign": {"agree": 3, "disagree": 0}, "on_each_pair's_order": {"agree": 3, "disagree": 0}}, "HSE06 against r²SCAN": {"on_each_member's_sign": {"agree": 3, "disagree": 0}, "on_each_pair's_order": {"agree": 3, "disagree": 0}, "mean_difference": 0.147, "mean_absolute_difference_as_percent_of_the_mean_size": 0.0, "mean_absolute_difference_in_changes_between_members_as_percent_of_their_mean_size": 2.6}, "PBEsol against r²SCAN": {"on_each_member's_sign": {"agree": 3, "disagree": 0}, "on_each_pair's_order": {"agree": 3, "disagree": 0}, "mean_difference": -0.24, "mean_absolute_difference_as_percent_of_the_mean_size": 0.0, "mean_absolute_difference_in_changes_between_members_as_percent_of_their_mean_size": 2.6}}}, {"quantity": "shift from free Sn(NMe2)4's Sn bonded to 4 N, in eV", "methods_and_checks": ["Plane-wave PAW DFT in VASP 6.6.1, as the difference of total energies with and without a core hole, corrected on a surface for the hole's periodic images. Each functional takes the same structure, which r²SCAN+rVV10 in our DFT code relaxed, mostly from a learned potential's proposal. Each element's binding energies are tied to one measured line, so the functionals' agreement on their size shows little, and it's their changes between members that test them. The runs have a frozen core, and on our test molecules r²SCAN's 2p shifts of Al, Si, P and S were on average 6 to 7% larger than all-electron PySCF's, by up to 0.6 eV, and some metals' were off by as large a share or more. A small shift whose initial- and final-state parts nearly cancel can be off by a larger one. A member with unlike atoms of an element gives the sort that its note names. Unless the quantity names an element, that atom can be of another element from one member to the next, as the one that binds comes first. Outside metals each face has its own zero, its vacuum level, so a change of binding energy between faces includes that of their potentials, and spectra wouldn't show it as it stands. Members can differ in their site and coverage, and their own records have the known errors."], "members": [{"member": "bare monoclinic HfO₂(-111)", "note": "3d5/2 of Sn in Sn(NMe2)4, bonded to 4 N, and to 2 O of the surface; counted from free Sn(NMe2)4's Sn bonded to 4 N; its sort is unchecked against measurements", "r²SCAN": -0.39, "HSE06": -0.38, "PBEsol": -0.44}, {"member": "fluorinated monoclinic HfO₂(-111), with 18.3 F per nm²", "note": "3d5/2 of Sn in Sn(NMe2)4, bonded to 4 N; counted from free Sn(NMe2)4's Sn bonded to 4 N; its sort is unchecked against measurements", "r²SCAN": 2.66, "HSE06": 2.75, "PBEsol": 2.53}, {"member": "hydroxylated monoclinic HfO₂(-111), with 2.3 terminal OH and 2.3 bridging OH per nm²", "note": "3d5/2 of Sn in Sn(NMe2)4, bonded to 4 N, and to O of the surface; counted from free Sn(NMe2)4's Sn bonded to 4 N; its sort is unchecked against measurements", "r²SCAN": -0.23, "HSE06": -0.2, "PBEsol": -0.33}], "agreement": {"margin": 0.1, "all methods": {"on_each_member's_sign": {"agree": 3, "disagree": 0}, "on_each_pair's_order": {"agree": 3, "disagree": 0}}, "HSE06 against r²SCAN": {"on_each_member's_sign": {"agree": 3, "disagree": 0}, "on_each_pair's_order": {"agree": 3, "disagree": 0}, "mean_difference": 0.0433, "mean_absolute_difference_as_percent_of_the_mean_size": 4.0, "mean_absolute_difference_in_changes_between_members_as_percent_of_their_mean_size": 2.6}, "PBEsol against r²SCAN": {"on_each_member's_sign": {"agree": 3, "disagree": 0}, "on_each_pair's_order": {"agree": 3, "disagree": 0}, "mean_difference": -0.0933, "mean_absolute_difference_as_percent_of_the_mean_size": 8.5, "mean_absolute_difference_in_changes_between_members_as_percent_of_their_mean_size": 2.6}}}, {"quantity": "N 1s binding energy from the clean face's vacuum level, in eV", "methods_and_checks": ["Plane-wave PAW DFT in VASP 6.6.1, as the difference of total energies with and without a core hole, corrected on a surface for the hole's periodic images. Each functional takes the same structure, which r²SCAN+rVV10 in our DFT code relaxed, mostly from a learned potential's proposal. Each element's binding energies are tied to one measured line, so the functionals' agreement on their size shows little, and it's their changes between members that test them. The runs have a frozen core, and on our test molecules r²SCAN's 2p shifts of Al, Si, P and S were on average 6 to 7% larger than all-electron PySCF's, by up to 0.6 eV, and some metals' were off by as large a share or more. A small shift whose initial- and final-state parts nearly cancel can be off by a larger one. A member with unlike atoms of an element gives the sort that its note names. Unless the quantity names an element, that atom can be of another element from one member to the next, as the one that binds comes first. Outside metals each face has its own zero, its vacuum level, so a change of binding energy between faces includes that of their potentials, and spectra wouldn't show it as it stands. Members can differ in their site and coverage, and their own records have the known errors."], "members": [{"member": "bare monoclinic HfO₂(-111)", "note": "1s of N in Sn(NMe2)4, bonded to 2 C and Sn, and to Hf of the surface; its sort is unchecked against measurements", "r²SCAN": 403.16, "HSE06": 403.24, "PBEsol": 403.34}, {"member": "fluorinated monoclinic HfO₂(-111), with 18.3 F per nm²", "note": "1s of N in Sn(NMe2)4, bonded to 2 C and Sn, and to Hf of the surface; its sort is unchecked against measurements", "r²SCAN": 406.04, "HSE06": 406.23, "PBEsol": 406.1}, {"member": "hydroxylated monoclinic HfO₂(-111), with 2.3 terminal OH and 2.3 bridging OH per nm²", "note": "1s of N in Sn(NMe2)4, bonded to 2 C and Sn, and to Hf of the surface; its sort is unchecked against measurements", "r²SCAN": 403.2, "HSE06": 403.31, "PBEsol": 403.33}], "agreement": {"margin": 0.1, "all methods": {"on_each_member's_sign": {"agree": 3, "disagree": 0}, "on_each_pair's_order": {"agree": 2, "disagree": 0, "too_close_to_tell": 1}}, "HSE06 against r²SCAN": {"on_each_member's_sign": {"agree": 3, "disagree": 0}, "on_each_pair's_order": {"agree": 2, "disagree": 0, "too_close_to_tell": 1}, "mean_difference": 0.127, "mean_absolute_difference_as_percent_of_the_mean_size": 0.0, "mean_absolute_difference_in_changes_between_members_as_percent_of_their_mean_size": 3.8}, "PBEsol against r²SCAN": {"on_each_member's_sign": {"agree": 3, "disagree": 0}, "on_each_pair's_order": {"agree": 2, "disagree": 0, "too_close_to_tell": 1}, "mean_difference": 0.123, "mean_absolute_difference_as_percent_of_the_mean_size": 0.0, "mean_absolute_difference_in_changes_between_members_as_percent_of_their_mean_size": 4.2}}}, {"quantity": "shift from free Sn(NMe2)4's N bonded to 2 C and Sn, in eV", "methods_and_checks": ["Plane-wave PAW DFT in VASP 6.6.1, as the difference of total energies with and without a core hole, corrected on a surface for the hole's periodic images. Each functional takes the same structure, which r²SCAN+rVV10 in our DFT code relaxed, mostly from a learned potential's proposal. Each element's binding energies are tied to one measured line, so the functionals' agreement on their size shows little, and it's their changes between members that test them. The runs have a frozen core, and on our test molecules r²SCAN's 2p shifts of Al, Si, P and S were on average 6 to 7% larger than all-electron PySCF's, by up to 0.6 eV, and some metals' were off by as large a share or more. A small shift whose initial- and final-state parts nearly cancel can be off by a larger one. A member with unlike atoms of an element gives the sort that its note names. Unless the quantity names an element, that atom can be of another element from one member to the next, as the one that binds comes first. Outside metals each face has its own zero, its vacuum level, so a change of binding energy between faces includes that of their potentials, and spectra wouldn't show it as it stands. Members can differ in their site and coverage, and their own records have the known errors."], "members": [{"member": "bare monoclinic HfO₂(-111)", "note": "1s of N in Sn(NMe2)4, bonded to 2 C and Sn, and to Hf of the surface; counted from free Sn(NMe2)4's N bonded to 2 C and Sn; its sort is unchecked against measurements", "r²SCAN": -0.22, "HSE06": -0.2, "PBEsol": -0.21}, {"member": "fluorinated monoclinic HfO₂(-111), with 18.3 F per nm²", "note": "1s of N in Sn(NMe2)4, bonded to 2 C and Sn, and to Hf of the surface; counted from free Sn(NMe2)4's N bonded to 2 C and Sn; its sort is unchecked against measurements", "r²SCAN": 2.66, "HSE06": 2.78, "PBEsol": 2.55}, {"member": "hydroxylated monoclinic HfO₂(-111), with 2.3 terminal OH and 2.3 bridging OH per nm²", "note": "1s of N in Sn(NMe2)4, bonded to 2 C and Sn, and to Hf of the surface; counted from free Sn(NMe2)4's N bonded to 2 C and Sn; its sort is unchecked against measurements", "r²SCAN": -0.18, "HSE06": -0.14, "PBEsol": -0.21}], "agreement": {"margin": 0.1, "all methods": {"on_each_member's_sign": {"agree": 3, "disagree": 0}, "on_each_pair's_order": {"agree": 2, "disagree": 0, "too_close_to_tell": 1}}, "HSE06 against r²SCAN": {"on_each_member's_sign": {"agree": 3, "disagree": 0}, "on_each_pair's_order": {"agree": 2, "disagree": 0, "too_close_to_tell": 1}, "mean_difference": 0.06, "mean_absolute_difference_as_percent_of_the_mean_size": 5.9, "mean_absolute_difference_in_changes_between_members_as_percent_of_their_mean_size": 3.5}, "PBEsol against r²SCAN": {"on_each_member's_sign": {"agree": 3, "disagree": 0}, "on_each_pair's_order": {"agree": 2, "disagree": 0, "too_close_to_tell": 1}, "mean_difference": -0.0433, "mean_absolute_difference_as_percent_of_the_mean_size": 4.9, "mean_absolute_difference_in_changes_between_members_as_percent_of_their_mean_size": 4.2}}}, {"quantity": "C 1s binding energy from the clean face's vacuum level, in eV", "methods_and_checks": ["Plane-wave PAW DFT in VASP 6.6.1, as the difference of total energies with and without a core hole, corrected on a surface for the hole's periodic images. Each functional takes the same structure, which r²SCAN+rVV10 in our DFT code relaxed, mostly from a learned potential's proposal. Each element's binding energies are tied to one measured line, so the functionals' agreement on their size shows little, and it's their changes between members that test them. The runs have a frozen core, and on our test molecules r²SCAN's 2p shifts of Al, Si, P and S were on average 6 to 7% larger than all-electron PySCF's, by up to 0.6 eV, and some metals' were off by as large a share or more. A small shift whose initial- and final-state parts nearly cancel can be off by a larger one. A member with unlike atoms of an element gives the sort that its note names. Unless the quantity names an element, that atom can be of another element from one member to the next, as the one that binds comes first. Outside metals each face has its own zero, its vacuum level, so a change of binding energy between faces includes that of their potentials, and spectra wouldn't show it as it stands. Members can differ in their site and coverage, and their own records have the known errors."], "members": [{"member": "bare monoclinic HfO₂(-111)", "note": "1s of C in Sn(NMe2)4, bonded to 3 H and N; the mean of 7 at 290.17 and 1 at 290.86 in r²SCAN; its sort is unchecked against measurements", "r²SCAN": 290.26, "HSE06": 290.28, "PBEsol": 290.23}, {"member": "fluorinated monoclinic HfO₂(-111), with 18.3 F per nm²", "note": "1s of C in Sn(NMe2)4, bonded to 3 H and N; its sort is unchecked against measurements", "r²SCAN": 292.57, "HSE06": 292.68, "PBEsol": 292.45}, {"member": "hydroxylated monoclinic HfO₂(-111), with 2.3 terminal OH and 2.3 bridging OH per nm²", "note": "1s of C in Sn(NMe2)4, bonded to 3 H and N; its sort is unchecked against measurements", "r²SCAN": 290.4, "HSE06": 290.44, "PBEsol": 290.38}], "agreement": {"margin": 0.1, "all methods": {"on_each_member's_sign": {"agree": 3, "disagree": 0}, "on_each_pair's_order": {"agree": 3, "disagree": 0}}, "HSE06 against r²SCAN": {"on_each_member's_sign": {"agree": 3, "disagree": 0}, "on_each_pair's_order": {"agree": 3, "disagree": 0}, "mean_difference": 0.0567, "mean_absolute_difference_as_percent_of_the_mean_size": 0.0, "mean_absolute_difference_in_changes_between_members_as_percent_of_their_mean_size": 3.9}, "PBEsol against r²SCAN": {"on_each_member's_sign": {"agree": 3, "disagree": 0}, "on_each_pair's_order": {"agree": 3, "disagree": 0}, "mean_difference": -0.0567, "mean_absolute_difference_as_percent_of_the_mean_size": 0.0, "mean_absolute_difference_in_changes_between_members_as_percent_of_their_mean_size": 4.3}}}, {"quantity": "shift from free Sn(NMe2)4's C bonded to 3 H and N, in eV", "methods_and_checks": ["Plane-wave PAW DFT in VASP 6.6.1, as the difference of total energies with and without a core hole, corrected on a surface for the hole's periodic images. Each functional takes the same structure, which r²SCAN+rVV10 in our DFT code relaxed, mostly from a learned potential's proposal. Each element's binding energies are tied to one measured line, so the functionals' agreement on their size shows little, and it's their changes between members that test them. The runs have a frozen core, and on our test molecules r²SCAN's 2p shifts of Al, Si, P and S were on average 6 to 7% larger than all-electron PySCF's, by up to 0.6 eV, and some metals' were off by as large a share or more. A small shift whose initial- and final-state parts nearly cancel can be off by a larger one. A member with unlike atoms of an element gives the sort that its note names. Unless the quantity names an element, that atom can be of another element from one member to the next, as the one that binds comes first. Outside metals each face has its own zero, its vacuum level, so a change of binding energy between faces includes that of their potentials, and spectra wouldn't show it as it stands. Members can differ in their site and coverage, and their own records have the known errors."], "members": [{"member": "bare monoclinic HfO₂(-111)", "note": "1s of C in Sn(NMe2)4, bonded to 3 H and N; the mean of 7 at -0.79 and 1 at -0.11 in r²SCAN; counted from free Sn(NMe2)4's C bonded to 3 H and N; its sort is unchecked against measurements", "r²SCAN": -0.71, "HSE06": -0.7, "PBEsol": -0.72}, {"member": "fluorinated monoclinic HfO₂(-111), with 18.3 F per nm²", "note": "1s of C in Sn(NMe2)4, bonded to 3 H and N; counted from free Sn(NMe2)4's C bonded to 3 H and N; its sort is unchecked against measurements", "r²SCAN": 1.61, "HSE06": 1.7, "PBEsol": 1.51}, {"member": "hydroxylated monoclinic HfO₂(-111), with 2.3 terminal OH and 2.3 bridging OH per nm²", "note": "1s of C in Sn(NMe2)4, bonded to 3 H and N; counted from free Sn(NMe2)4's C bonded to 3 H and N; its sort is unchecked against measurements", "r²SCAN": -0.57, "HSE06": -0.55, "PBEsol": -0.57}], "agreement": {"margin": 0.1, "all methods": {"on_each_member's_sign": {"agree": 3, "disagree": 0}, "on_each_pair's_order": {"agree": 3, "disagree": 0}}, "HSE06 against r²SCAN": {"on_each_member's_sign": {"agree": 3, "disagree": 0}, "on_each_pair's_order": {"agree": 3, "disagree": 0}, "mean_difference": 0.04, "mean_absolute_difference_as_percent_of_the_mean_size": 4.2, "mean_absolute_difference_in_changes_between_members_as_percent_of_their_mean_size": 3.4}, "PBEsol against r²SCAN": {"on_each_member's_sign": {"agree": 3, "disagree": 0}, "on_each_pair's_order": {"agree": 3, "disagree": 0}, "mean_difference": -0.0367, "mean_absolute_difference_as_percent_of_the_mean_size": 3.8, "mean_absolute_difference_in_changes_between_members_as_percent_of_their_mean_size": 4.3}}}, {"quantity": "shift from the substrate's own line, of a surface atom that the species has changed, in eV", "methods_and_checks": ["Plane-wave PAW DFT in VASP 6.6.1, as the difference of total energies with and without a core hole, corrected on a surface for the hole's periodic images. Each functional takes the same structure, which r²SCAN+rVV10 in our DFT code relaxed, mostly from a learned potential's proposal. Each element's binding energies are tied to one measured line, so the functionals' agreement on their size shows little, and it's their changes between members that test them. The runs have a frozen core, and on our test molecules r²SCAN's 2p shifts of Al, Si, P and S were on average 6 to 7% larger than all-electron PySCF's, by up to 0.6 eV, and some metals' were off by as large a share or more. A small shift whose initial- and final-state parts nearly cancel can be off by a larger one. A member with unlike atoms of an element gives the sort that its note names. Unless the quantity names an element, that atom can be of another element from one member to the next, as the one that binds comes first. Outside metals each face has its own zero, its vacuum level, so a change of binding energy between faces includes that of their potentials, and spectra wouldn't show it as it stands. Members can differ in their site and coverage, and their own records have the known errors."], "members": [{"member": "bare monoclinic HfO₂(-111)", "note": "4f7/2 of surface Hf bonded to 6 O, and to N of the species; its sort is unchecked against measurements", "r²SCAN": -0.22, "HSE06": -0.2, "PBEsol": -0.23}, {"member": "fluorinated monoclinic HfO₂(-111), with 18.3 F per nm²", "note": "4f7/2 of surface Hf bonded to 4 F and O, and to 2 N of the species; its own record has a doubt; its sort is unchecked against measurements. Its energy was slow to settle, probably as electrons drifted into a level that the hole pulls down, so every functional's value may include some or all of that transfer.", "HSE06": 0.86}, {"member": "hydroxylated monoclinic HfO₂(-111), with 2.3 terminal OH and 2.3 bridging OH per nm²", "note": "4f7/2 of surface Hf bonded to 6 O, and to N of the species; its sort is unchecked against measurements", "r²SCAN": -0.03, "HSE06": -0.01, "PBEsol": -0.04}]}]}